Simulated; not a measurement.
{"series": "dissociative adsorption, as the face changes (reaction: AsH₃(g) → AsH₂* + H*; crystal: GaAs; cover of the other sites: none)", "what_changes": "the face", "about": "These values are gathered from the members' own records, and the series may have further members that aren't given here. A pair of members is compared in the methods that have both. The methods disagree on it if two put it in opposite orders, each by more than any stated margin, and it's otherwise too close to tell if one is within that margin. Signs are counted likewise. A percentage is null where the mean size is within the margin. Agreement between methods doesn't show that they're right.", "quantities": [{"quantity": "the barrier from the lowest earlier minimum on the surface to the saddle, in eV"}, {"quantity": "the largest rise on the whole way from the reactants to the products, any desorption included, in eV"}, {"quantity": "the saddle's energy from the gas, in eV"}, {"quantity": "the adsorption energy, in eV", "methods_and_checks": ["Plane-wave PAW DFT on slabs in the DFT code, with no zero-point terms. A learned potential proposed the structures, r²SCAN+rVV10 converged them, and any other method is a single point on those. This sort of step missed our check against measurements. Against 3 measured activation energies of hydrides' and HCl's sticking on Si(001) and Ge(001), with zero-point terms added and the lowest of our mechanisms for each, r²SCAN+rVV10 was off by 0.33 eV on average (98% of their mean size), and too low in each. On the same structures the error was 0.26 eV (77%) in HSE06-D3(BJ), 0.21 eV (62%) in rev-vdW-DF2, 0.19 eV (57%) in RPBE. An apparent activation energy of sticking is only a rough measure of the saddle's energy from the gas. RPBE has no dispersion term, so can put a state that dispersion binds, as it does a large adsorbed molecule, far too high. The methods' agreement is therefore also counted without it."], "members": [{"member": "(001)-c(4×4)α, at the two atoms of one dimer (bare Ga and bare As)", "r²SCAN+rVV10": -0.64, "HSE06-D3(BJ)": -0.8, "rev-vdW-DF2": -0.48, "RPBE": -0.12}, {"member": "(001)-c(4×4)β, at the two atoms of one dimer (bare As and bare As)", "note": "Its own record lists a doubt. ", "r²SCAN+rVV10": -0.27, "HSE06-D3(BJ)": -0.43, "rev-vdW-DF2": -0.24, "RPBE": 0.14}, {"member": "(001)-β2(2×4), at the two atoms of one dimer (bare As and bare As)", "note": "Its own record lists a doubt. ", "r²SCAN+rVV10": -0.68, "HSE06-D3(BJ)": -0.87, "rev-vdW-DF2": -0.52, "RPBE": -0.05}, {"member": "(110), at two bonded surface atoms (bare Ga and bare As)", "r²SCAN+rVV10": -0.66, "HSE06-D3(BJ)": -0.84, "rev-vdW-DF2": -0.5, "RPBE": -0.04, "ωB97M-V": -0.67}, {"member": "(111)A-2×2, at two bonded surface atoms (bare Ga and bare As)", "r²SCAN+rVV10": -0.42, "HSE06-D3(BJ)": -0.55, "rev-vdW-DF2": -0.31, "RPBE": 0.04, "ωB97M-V": -0.4}, {"member": "(111)B-2×2, at two atoms of one trimer (bare As and bare As)", "r²SCAN+rVV10": -0.25, "HSE06-D3(BJ)": -0.42, "rev-vdW-DF2": -0.24, "RPBE": 0.12}], "agreement": {"margin": 0.03, "all methods but RPBE": {"on_each_member's_sign": {"agree": 6, "disagree": 0}, "on_each_pair's_order": {"agree": 12, "disagree": 0, "too_close_to_tell": 3}}, "all methods": {"on_each_member's_sign": {"agree": 3, "disagree": 3}, "on_each_pair's_order": {"agree": 11, "disagree": 2, "too_close_to_tell": 2}}, "HSE06-D3(BJ) against r²SCAN+rVV10": {"on_each_member's_sign": {"agree": 6, "disagree": 0}, "on_each_pair's_order": {"agree": 12, "disagree": 0, "too_close_to_tell": 3}, "mean_difference": -0.165, "mean_absolute_difference_as_percent_of_the_mean_size": 33.9, "mean_absolute_difference_in_changes_between_members_as_percent_of_their_mean_size": 10.5}, "rev-vdW-DF2 against r²SCAN+rVV10": {"on_each_member's_sign": {"agree": 6, "disagree": 0}, "on_each_pair's_order": {"agree": 12, "disagree": 0, "too_close_to_tell": 3}, "mean_difference": 0.105, "mean_absolute_difference_as_percent_of_the_mean_size": 21.6, "mean_absolute_difference_in_changes_between_members_as_percent_of_their_mean_size": 33.6}, "ωB97M-V against r²SCAN+rVV10": {"on_each_member's_sign": {"agree": 2, "disagree": 0}, "on_each_pair's_order": {"agree": 1, "disagree": 0}, "mean_difference": 0.005, "mean_absolute_difference_as_percent_of_the_mean_size": 2.8, "mean_absolute_difference_in_changes_between_members_as_percent_of_their_mean_size": 12.5}, "RPBE against r²SCAN+rVV10": {"on_each_member's_sign": {"agree": 3, "disagree": 3}, "on_each_pair's_order": {"agree": 11, "disagree": 1, "too_close_to_tell": 3}, "mean_difference": 0.502, "mean_absolute_difference_as_percent_of_the_mean_size": 103.1, "mean_absolute_difference_in_changes_between_members_as_percent_of_their_mean_size": 56.2}}}, {"quantity": "the reaction energy, in eV", "methods_and_checks": ["Plane-wave PAW DFT on slabs in the DFT code, with no zero-point terms. A learned potential proposed the structures, r²SCAN+rVV10 converged them, and any other method is a single point on those. This sort of step missed our check against measurements. Against 3 measured activation energies of hydrides' and HCl's sticking on Si(001) and Ge(001), with zero-point terms added and the lowest of our mechanisms for each, r²SCAN+rVV10 was off by 0.33 eV on average (98% of their mean size), and too low in each. On the same structures the error was 0.26 eV (77%) in HSE06-D3(BJ), 0.21 eV (62%) in rev-vdW-DF2, 0.19 eV (57%) in RPBE. An apparent activation energy of sticking is only a rough measure of the saddle's energy from the gas. RPBE has no dispersion term, so can put a state that dispersion binds, as it does a large adsorbed molecule, far too high. The methods' agreement is therefore also counted without it."], "members": [{"member": "(001)-c(4×4)α, at the two atoms of one dimer (bare Ga and bare As)", "r²SCAN+rVV10": -0.65, "HSE06-D3(BJ)": -0.8, "rev-vdW-DF2": -0.49, "RPBE": -0.16}, {"member": "(001)-c(4×4)β, at the two atoms of one dimer (bare As and bare As)", "note": "Its own record lists a doubt. ", "r²SCAN+rVV10": -0.47, "HSE06-D3(BJ)": -0.68, "rev-vdW-DF2": -0.35, "RPBE": 0.17}, {"member": "(001)-β2(2×4), at the two atoms of one dimer (bare As and bare As)", "note": "Its own record lists a doubt. ", "r²SCAN+rVV10": -0.55, "HSE06-D3(BJ)": -0.76, "rev-vdW-DF2": -0.4, "RPBE": 0.18}, {"member": "(110), at two bonded surface atoms (bare Ga and bare As)", "r²SCAN+rVV10": -0.73, "HSE06-D3(BJ)": -0.91, "rev-vdW-DF2": -0.57, "RPBE": -0.1, "ωB97M-V": -0.73}, {"member": "(111)A-2×2, at two bonded surface atoms (bare Ga and bare As)", "r²SCAN+rVV10": -0.51, "HSE06-D3(BJ)": -0.63, "rev-vdW-DF2": -0.29, "RPBE": 0.03, "ωB97M-V": -0.47}, {"member": "(111)B-2×2, at two atoms of one trimer (bare As and bare As)", "r²SCAN+rVV10": -0.21, "HSE06-D3(BJ)": -0.44, "rev-vdW-DF2": -0.17, "RPBE": 0.35}], "agreement": {"margin": 0.03, "all methods but RPBE": {"on_each_member's_sign": {"agree": 6, "disagree": 0}, "on_each_pair's_order": {"agree": 14, "disagree": 1}}, "all methods": {"on_each_member's_sign": {"agree": 2, "disagree": 3, "too_close_to_tell": 1}, "on_each_pair's_order": {"agree": 11, "disagree": 3, "too_close_to_tell": 1}}, "HSE06-D3(BJ) against r²SCAN+rVV10": {"on_each_member's_sign": {"agree": 6, "disagree": 0}, "on_each_pair's_order": {"agree": 14, "disagree": 1}, "mean_difference": -0.183, "mean_absolute_difference_as_percent_of_the_mean_size": 35.3, "mean_absolute_difference_in_changes_between_members_as_percent_of_their_mean_size": 23.9}, "rev-vdW-DF2 against r²SCAN+rVV10": {"on_each_member's_sign": {"agree": 6, "disagree": 0}, "on_each_pair's_order": {"agree": 14, "disagree": 1}, "mean_difference": 0.142, "mean_absolute_difference_as_percent_of_the_mean_size": 27.2, "mean_absolute_difference_in_changes_between_members_as_percent_of_their_mean_size": 32.4}, "ωB97M-V against r²SCAN+rVV10": {"on_each_member's_sign": {"agree": 2, "disagree": 0}, "on_each_pair's_order": {"agree": 1, "disagree": 0}, "mean_difference": 0.02, "mean_absolute_difference_as_percent_of_the_mean_size": 3.2, "mean_absolute_difference_in_changes_between_members_as_percent_of_their_mean_size": 18.2}, "RPBE against r²SCAN+rVV10": {"on_each_member's_sign": {"agree": 2, "disagree": 3, "too_close_to_tell": 1}, "on_each_pair's_order": {"agree": 12, "disagree": 2, "too_close_to_tell": 1}, "mean_difference": 0.598, "mean_absolute_difference_as_percent_of_the_mean_size": 115.1, "mean_absolute_difference_in_changes_between_members_as_percent_of_their_mean_size": 49.4}}}]}